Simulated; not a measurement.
{"film": "NiSi", "face": "NiSi(010)", "precursor": "NiCl2", "co_reactants": ["SiH3Cl"], "about": "A calculated cycle of thermal atomic layer deposition (ALD), in growth on one face of the film itself, so it says nothing of nucleation on another material. Its values are calculated, and use a measurement only where they say so. The precursor and the process may never have been tried, and volatility wasn't calculated. * marks an adsorbed species, (g) a gas and (s) a solid. Formulas show which atoms are joined, and no multiple bonds.", "caveat": "In rev-vdW-DF2's tests of this slab with Cl, CO and an adatom, a finer k-mesh than the energies' moved an energy of adsorption by up to 0.01 eV (0.9%), a wider cell (where the site was the same) by 0.05 eV (3.9%), and more held layers by 0.03 eV (2.3%), where the percentages are of those energies' mean size. Large adsorbates in the wide cell also shift the top atoms sideways, by up to 0.5 Å, which those tests don't cover. ", "series": ["Thermal ALD on NiSi(010) with SiH3Cl, in which the metal's precursor changes", "Thermal ALD on NiSi(010) from NiCl2, in which the co-reactant changes", "Thermal ALD from NiCl2 and SiH3Cl, in which the film or its face changes"], "conditions": "NiCl2 at 10 Pa for 2 s, then SiH3Cl at 100 Pa for 10 s, each followed by 5 s in vacuum. Single NiCl2 units are in equilibrium with larger molecules, which are taken to land as such units with no barrier.", "method": {"slab": "The slab was cut from the crystal at rev-vdW-DF2's lattice (a = 5.156, b = 3.364, c = 5.600 Å), and is 6.7 Å thick, with its lowest 40% of atoms held and Ni and Si outermost. In rev-vdW-DF2 its surface energy is 16% above that of the lowest face that was tried, (111), at chemical potentials midway between those of the film's equilibria with its two neighbouring solids.", "dft": "Plane-wave PAW DFT in our DFT code. Each adsorbed fragment and each step was calculated alone on a slab about 11 to 14 Å wide. Learned potentials proposed poses and paths, and rev-vdW-DF2 gave the structures and the adsorbates' harmonic vibrations. r²SCAN+rVV10, optB88-vdW and RPBE are single points on those. optB88-vdW is close kin to rev-vdW-DF2, so their agreement shows little. RPBE has no dispersion, and can leave a molecule unbound on those structures, which acts as a false barrier to its landing, so its kinetics means little for bulky precursors.", "network": "The steps were listed by rule: the loss of each ligand, the scissions of small fragments, chosen transfers of H and of ligands, and the ways to volatile products. A step outside that list may be faster. A metal complex or silane that any of our cycles doses is taken only in the pose in which it lands, even where a step makes it on the face. Some have a form that is lower by 0.2 to about 2 eV, so such a step can be far too slow.", "rates": "Harmonic transition-state theory, on the adsorbates' own modes less a saddle's lowest, with those under 50 cm⁻¹ raised to that, and ideal gases with their full entropy. There's no tunnelling, and equivalent paths count once. Diffusion and a molecule's landing in its adsorbed state are assumed to have no barrier. An atom joins or leaves a solid, with no barrier, as a bare adatom. On a flat face a lone one usually lies well above the solid, so the last ligand may leave more easily at a real step or island. A metal atom can also do so with one of the face's O, as at a kink, and in a further run with one halogen. Either can give etching, which may or may not be real. Where DFT's layers of a compound film's own elements, or of Al or Zn, gather into islands, atoms also pass straight between those and the solids, which can speed etching as well as growth, though a step's values are a lone adatom's. Other atoms first have to leave theirs.", "simulation": "Our own mean-field rate equations, with 15 sites a nm² and nothing fitted to measurements, ran from the clean face for up to 100 cycles. Residues can go on building up for thousands, so even a growth that isn't marked as still changing may later fall, or stop. By-products never return, one with a metal, Si or B but no C or H leaves no faster than its vapour pressure in that functional allows (where it isn't also a reactant, and the calculated solids and 100 Pa of O2 can make it up; RPBE's is often many powers of ten above the others', and can give false etching), and the face keeps its structure. In a cycle, residues stay on top and block the face, and a solid that their chemical potentials favour is only noted. The precursor was also run by itself, on the steps that all its cycles on this face share, and once more with its metal's carbides, nitrides, oxides and phosphides free to grow and one atomic layer of the film within reach. Any carbon of its own can also become graphite, with no barrier, in a third such run, and in no other. In those three its own O, and its N except on a nitride, are crowded as its other fragments are. No other solid has a surface of its own, so the model can miss the growth of an oxide that ends a real window. The cycles ended sooner only where they repeated exactly, or were very slow to integrate. Any others are marked as still changing if their deposit varied by over 5% plus 0.005 atoms a nm² in the last 30, unless they swing. A swing's mean can depend on the time steps. The metal and each calculated compound of the film's two elements can grow, with no barrier to nucleation or to mixing, though a bare metal atom reaches a compound only through its pure solid, and one atomic layer of the earlier film can react in each cycle, or in the whole of a reactant's run by itself. Many windows rest on that depth. Si or B that nothing takes up stays adsorbed, so its dose limits itself by assumption. Bare foreign adatoms that are under 1e-20 a site name no solid, unless the face also holds islands of them, or bare carbon chains.", "crowding": "A fragment's binding weakens as in DFT's layers of it, or of one with the same two or more atoms other than H, and steeply beyond the densest, which a small cell can make too sharp for a large ligand. Any other, and NH3, is raised by the layer's spreading pressure times its van der Waals footprint, and if it's volatile by at most its binding. Any attraction in DFT's layers is left out, unless single atoms gather into islands. A gas with a calculated vapour pressure counts as volatile above 1e-4 Pa, a sharp switch that can itself start or stop the growth. Only this cycle's own layers lend their curves, so another cycle on this face may crowd the same fragment differently. A molecule that may lie on top of the layer takes almost no room, so one that evaporates slowly can pile up past a layer. A metal complex's saddle is raised as its reactants are, and any other by the mean of its two sides. There are no hydrogen bonds between unlike species, so NH3 and H2O are hindered too much. In 5678 of our rev-vdW-DF2 calculations of a fragment or a saddle in a layer of another, made after this rule was chosen, the mean rise was 0.52 eV, and 0.80 eV by this rule, whose mean error was 0.50 eV (77% of the rises' mean size). 40% of those layers were of O, CO, Cl or F, and 75% on pure metals. A full layer can jam, since a step's products need their whole size in it, which can give a false lack of growth. Growth can be very sensitive to those sizes: making one residue 7% smaller cut one cycle's a hundredfold, and giving fragments that differ only in H their own sizes, in place of one, moved some onsets by over 200 K, in several functionals alike. The model also assumes that H crowds only H, that bare metal atoms crowd only each other, that a co-reactant's own O, N, halogen, Si, B, Al or Zn species crowd only each other (but for O beside a halide or oxide precursor), and that all the rest crowd each other. In DFT's layers those groups do crowd each other. The assumption stands in for a real layer's defects and for reactions on top of it, so the groups' amounts can add up to more than a real face holds. One further run has a single group."}, "checks_against_measurements": ["This model missed our pass mark against published processes (70% of each outcome right, and temperatures within 50 K, better than guessing their median and 75% in order). So did an earlier version, whose cases guided its changes. It ran at its own doses, on flat faces, and is fitted to no case, but wasn't built blind to any. Growth counted, self-limited or not, at any temperature that the paper tried, unless one foreign solid stayed favoured. The figures are rev-vdW-DF2's. Its new cases are too few for a pass. Of 6 processes that grew the metal, it grew it in 3, but all of those are just old cases with one more dose. In 6 that grew an oxide or a nitride, it grew no metal, but nothing else either. For 7 precursors, its temperatures of decomposition were a mean 219 K from the published ones (42% of the absolute temperature; +162 K with its sign), or 120 K (23%; +40 K) if their carbon can become graphite, against 85 K for guessing their median. Many of the published ones are only upper bounds, and one is disputed. On the old cases, which are no test of the changes, it grew the metal in 19 of the 24 that did (RPBE in 4, and rev-vdW-DF2 in 2 if every adsorbate crowds every other), and wrongly in 3 of the 11 that didn't. It was off by 78 K (16%; +58 K) in 18 lowest reported temperatures of growth, against 47 K for guessing, and by 267 K (50%; +255 K) in 8 of decomposition, or 126 K (24%; +37 K) with graphite, against 86 K. Temperatures outside 50 to 650 °C count as those ends, and without graphite 9 of the 15 precursors didn't decompose below 650 °C. Most of the processes that grew the metal burn the ligands of Ru, Rh or Ir, and none confirms the model's growth from a chloride, or of a silicide or an aluminide.", "The model also missed our pass mark on published processes for Co, Cu, Ni, Pt, W and four nitrides, with no silicide or aluminide among them. They were listed beforehand, but the model was then changed after runs on closely related cycles, and a few weren't calculated. In rev-vdW-DF2 it grew the metal in 13 of 15 that did (7 if every adsorbate crowds every other, and 4 in RPBE), though two of those were only a Cu precursor's own decomposition. The count stayed at 13 until more of nitrogen's steps were added, which made it 14, but that came after these results had been seen, so the gain is no test. It grew the metal in just 2 of 12 more that had been set aside as poorer tests. It grew a conducting nitride in 2 of 10 that did, and only from 450 °C. Of 28 that gave an oxide, another nitride or nothing, it wrongly grew the conductor in 11 (4 with that crowding), and nothing in 14. With O₂ or O₃ as the only co-reactant, all 12 processes of Co, Cu, Ni and W really gave oxides, but it gave the metal in 7. It was off by a mean 122 K (23% of the absolute temperature; +89 K with its sign) in 11 lowest reported temperatures of growth, most of all on the nitrides, against 79 K for guessing their median. In 11 temperatures of decomposition, many only bounds and none on Cu or Ni, it was off by 264 K (51%; +264 K), or 135 K (26%; +84 K) with graphite, against 66 K. Those figures count as 650 °C the 2 that didn't grow below that, and the 7 that didn't decompose (1 with graphite).", "Against the tabulated enthalpies of 26 whole reactions of 12 precursors (halides, carbonyls and RuO₄), for each molecule of precursor, the mean absolute error was 1.57 eV (47% of the mean size) in rev-vdW-DF2, 1.59 (47%) in r²SCAN+rVV10, 1.94 (57%) in optB88-vdW and 1.76 (52%) in RPBE. Every one was too far uphill in every method, so the methods' spread doesn't show this error. VASP repeated three of them in all but RPBE, and was a further 0.05 to 0.36 eV uphill (2% to 13% of the error). In rev-vdW-DF2, 93 differences between them of over 0.3 eV (5.1 on average) were 15% off, and 95% had the right sign. So rev-vdW-DF2 missed our pass mark (0.5 eV and 15%). For 3 that burn two precursors' ligands, the mean absolute error was 5.53 eV (8.9% of the mean size) in rev-vdW-DF2, 4.46 (7.1%) in r²SCAN+rVV10, 5.67 (9.1%) in optB88-vdW and 4.88 (7.8%) in RPBE. So rev-vdW-DF2 missed our pass mark (the same).", "Against 15 barriers of small molecules on Ru, Rh, Ir and NiAl, derived from measurements (three are those of functionals that match molecular beams, one of them RPBE), the mean absolute error was 0.41 eV (46% of the mean size) in rev-vdW-DF2, 0.50 (55%) in r²SCAN+rVV10, 0.35 (39%) in optB88-vdW and 0.16 (18%) in RPBE. On average rev-vdW-DF2 put the 7 from the gas 0.56 eV (77%) too low, the 5 splittings on the surface 0.29 eV (31%) too low and the 3 recombinations 0.28 eV (22%) too high. In rev-vdW-DF2, 29 differences between them of over 0.2 eV (0.87 on average) were 58% off, and 86% had the right sign. So rev-vdW-DF2 missed our pass mark (0.2 eV and 25%, with differences under 50% off and 85% right in sign). RPBE met it. Trends between faces are barely tested. No measured case had a halogen, a precursor or a large ligand, or was on Mo or a silicide.", "Against 9 binding energies of H, O and small molecules on Ru, Rh and Ir, derived from measurements, the mean absolute error was 0.33 eV (29% of the mean size) in rev-vdW-DF2, 0.49 (43%) in r²SCAN+rVV10, 0.33 (29%) in optB88-vdW and 0.29 (25%) in RPBE. In rev-vdW-DF2, all of them were too strong. RPBE's error is mostly that of NH₃ and two alkanes, which it binds too weakly or not at all. In rev-vdW-DF2, 7 differences between them of over 0.2 eV (0.61 on average) were 25% off, and 100% had the right sign. So rev-vdW-DF2 missed our pass mark (0.2 eV and 25%, with differences under 50% off and 85% right in sign). Trends between faces are barely tested. No measured case had a halogen, a precursor or a large ligand, or was on Mo or a compound."], "this_network": {"fragments": 23, "steps": {"with a saddle": 27, "with no saddle on their lowest proposed path": 1, "with an estimated top": 1, "dropped, since a fragment of theirs falls apart by itself": 1}, "layers": 7}, "how_steps_are_given": "Each functional's list is the reaction energy and the barrier (electronic, in eV), and log10 of the rate constant per second at 200, 300 and 400 °C. All are for the bare face, and count from reactants that lie apart, so crowding changes them. A rate is the constant times each reactant's coverage, and a landing's is for one site at its dose's pressure. The bonds and the prefactor are rev-vdW-DF2's, and the prefactor goes with the electronic barrier at 300 °C. The lists of fastest steps rank only scissions, chosen transfers and desorption, and not additions or most other reverse steps, which may be faster.", "cycle": {"simulation": "rev-vdW-DF2's at 150 °C", "outcome": "self-limited growth, off the film's composition; a dose converts or removes nearly all of the main solid within reach, so the amounts may depend on that assumed depth", "its last cycle's balance for each Ni atom, to two figures, without traces but with side reactions, which an endless supply of gas can make huge": "0.48 [NiCl2]2(g) + 5.3 SiH3Cl(g) → NiSi2(s) + 0.33 SiCl4(g) + 2.3 SiH2Cl2(g) + 0.61 SiCl2(g) + 5.6 H2(g)", "doubt": "For its gases to leave at 150 °C, the model's crowding has to weaken their binding: SiCl2's by at least 1.0 eV. On a real face they may stay, or react in another way.", "route": "One closed route along that cycle's net flows, for one unit of NiSi2. Others run beside it, so its net reaction needn't be the balance.", "net": {"reaction": "1/2 [NiCl2]2(g) + 6 SiH3Cl(g) → NiSi2(s) + 4 SiH2Cl2(g) + 5 H2(g)", "electronic energy, and free energy at 200, 300 and 400 °C with each gas at 1 bar, in eV": {"rev-vdW-DF2": [-4.15, -5.18, -5.37, -5.57], "r²SCAN+rVV10": [-3.87, -4.9, -5.09, -5.28], "optB88-vdW": [-3.73, -4.76, -4.95, -5.14], "RPBE": [-3.19, -4.22, -4.41, -4.6]}, "agreement": "The functionals agree on the sign at 300 °C, where they differ by up to 0.96 eV, or 19% of its mean size.", "by_other_methods": {"about": "Enthalpy at 298 K, partly from measurement. The gases and the solid's free atoms are in each method, in Gaussians, with rev-vdW-DF2's vibrations. The atoms condense by their elements' measured enthalpies of sublimation (CRC Handbook, 2000), and a compound forms from its elements in rev-vdW-DF2. It has no spin–orbit coupling, whose lowering of a heavy atom would put deposition further downhill. No rate or simulation uses it. Against the tabulated enthalpies of 12 reductions of gaseous halides and oxides by H₂, the mean absolute error was 0.46 eV (20% of the mean size) in ωB97M-V, 0.55 (23%) in ωB97M(2) and 0.35 (15%) in CCSD(T). So ωB97M-V missed our pass mark (0.5 eV and 15%). On the 26 reactions by which the slabs' methods were checked, the mean absolute error was 0.72 eV (21% of the mean size) in ωB97M-V, 0.85 (25%) in ωB97M(2) and 0.32 (9.4%) in CCSD(T). On the 3 that burn ligands, the mean absolute error was 1.68 eV (2.7% of the mean size) in ωB97M-V, 1.68 (2.7%) in ωB97M(2) and 0.32 (2.1%) in CCSD(T) (on the 1 that gave a value). No scored case had Rh or Ir. The double hybrid ωB97M(2) can break down on Ni and Co complexes: it gives 4.0 eV for Ni(CO)4 → Ni + 4 CO, over twice CCSD(T)'s 1.9. No scored case had Co.", "enthalpy_at_25_°C_eV": {"ωB97M-V": -3.75, "ωB97M(2)": -3.59}}}, "doses": [{"dose": "NiCl2", "sum": "1/2 [NiCl2]2(g) → NiCl2*", "steps": [{"step": "[NiCl2]2(g) → 2 NiCl2*", "times": "1/2", "rev-vdW-DF2": [-6.62, 0.0, 3.5, 2.4, 1.1], "r²SCAN+rVV10": [0.0], "optB88-vdW": [-6.36, 0.0, 3.4, 2.2, 0.9], "RPBE": [-4.71, 0.0, 0.0, -1.1, -2.0]}]}, {"dose": "SiH3Cl", "sum": "NiCl2* + 6 SiH3Cl(g) → NiSi2(s) + 4 SiH2Cl2(g) + 5 H2(g)", "steps": [{"step": "SiH3Cl(g) → SiH3Cl*", "times": "6", "rev-vdW-DF2": [-0.96, 0.0, 5.0, 5.0, 4.9], "r²SCAN+rVV10": [-1.14, 0.0, 5.0, 5.0, 4.9], "optB88-vdW": [-0.85, 0.0, 5.0, 5.0, 4.9], "RPBE": [-0.22, 0.0, 3.4, 3.1, 3.0]}, {"step": "NiCl2* → NiCl* + Cl*", "rev-vdW-DF2": [-0.52, 0.02, 12.1, 12.1, 12.2], "r²SCAN+rVV10": [-0.62, 0.05, 11.7, 11.8, 11.9], "optB88-vdW": [-0.56, 0.0, 12.4, 12.4, 12.4], "RPBE": [-0.51, 0.02, 12.0, 12.1, 12.1], "bonds_at_the_saddle": "Ni–Cl 2.88 Å", "log10_prefactor": 12.3}, {"step": "SiH3Cl* → SiH2Cl* + H*", "times": "6", "rev-vdW-DF2": [-0.53, 0.11, 12.3, 12.5, 12.6], "r²SCAN+rVV10": [-0.64, 0.16, 11.8, 12.1, 12.2], "optB88-vdW": [-0.57, 0.12, 12.2, 12.4, 12.6], "RPBE": [-0.55, 0.16, 11.8, 12.1, 12.2], "bonds_at_the_saddle": "Si–H 2.23 Å", "log10_prefactor": 13.5}, {"step": "SiH2Cl* → SiHCl* + H*", "times": "2", "rev-vdW-DF2": [-0.67, 0.26, 10.9, 11.3, 11.6], "r²SCAN+rVV10": [-0.91, 0.26, 10.9, 11.3, 11.6], "optB88-vdW": [-0.63, 0.29, 10.6, 11.1, 11.4], "RPBE": [-0.68, 0.31, 10.4, 10.9, 11.3], "bonds_at_the_saddle": "Si–H 2.59 Å", "log10_prefactor": 13.6}, {"step": "SiHCl* → SiCl* + H*", "times": "2", "rev-vdW-DF2": [-0.3, 0.27, 10.1, 10.6, 10.9], "r²SCAN+rVV10": [-0.26, 0.41, 8.6, 9.3, 9.9], "optB88-vdW": [-0.29, 0.28, 10.0, 10.5, 10.9], "RPBE": [-0.29, 0.3, 9.8, 10.3, 10.7], "bonds_at_the_saddle": "Si–H 2.17 Å", "log10_prefactor": 13.0}, {"step": "SiCl* → Cl* + Si*", "times": "2", "rev-vdW-DF2": [0.02, 0.48, 7.3, 8.2, 8.8], "r²SCAN+rVV10": [-0.08, 0.54, 6.7, 7.7, 8.4], "optB88-vdW": [0.05, 0.48, 7.3, 8.2, 8.8], "RPBE": [0.17, 0.63, 5.7, 6.9, 7.7], "bonds_at_the_saddle": "Si–Cl 2.17 Å", "log10_prefactor": 12.4}, {"step": "NiCl* → Ni* + Cl*", "rev-vdW-DF2": [-0.16, 0.11, 11.3, 11.5, 11.7], "r²SCAN+rVV10": [-0.2, 0.12, 11.2, 11.4, 11.6], "optB88-vdW": [-0.16, 0.14, 11.0, 11.3, 11.4], "RPBE": [-0.18, 0.14, 11.0, 11.2, 11.4], "bonds_at_the_saddle": "Ni–Cl 2.29 Å", "log10_prefactor": 12.5}, {"step": "SiH2Cl* + Cl* → SiH2Cl2*", "times": "4", "rev-vdW-DF2": [0.03, 10.0, 10.4, 10.7], "r²SCAN+rVV10": [0.0, 0.22, 9.8, 10.2, 10.5], "optB88-vdW": [0.05, 0.13, 10.8, 11.0, 11.2], "RPBE": [0.28, 0.29, 9.0, 9.6, 10.0], "bonds_at_the_saddle": "Si–Cl 3.12 Å", "log10_prefactor": 12.2}, {"step": "SiH2Cl2* → SiH2Cl2(g)", "times": "4", "rev-vdW-DF2": [1.3, 4.0, 5.8], "r²SCAN+rVV10": [1.8, 1.8, -1.8], "optB88-vdW": [1.43, 1.43, 2.0, 4.6, 6.3], "RPBE": [0.38, 0.38, 13.0, 13.1, 13.1], "log10_prefactor": 17.2}, {"step": "2 H* → H2*", "times": "5", "rev-vdW-DF2": [0.8, 1.15, 1.7, 3.8, 5.2], "r²SCAN+rVV10": [1.01, 1.35, -0.4, 2.0, 3.7], "optB88-vdW": [0.84, 1.24, 0.8, 3.0, 4.6], "RPBE": [0.77, 1.17, 5.1], "bonds_at_the_saddle": "H–H 1.38 Å", "log10_prefactor": 13.9}, {"step": "H2* → H2(g)", "times": "5", "rev-vdW-DF2": [0.1, 0.1, 13.0, 13.1, 13.1], "r²SCAN+rVV10": [0.2, 0.2, 13.0, 13.1, 13.1], "optB88-vdW": [0.05, 0.05, 13.0, 13.1, 13.1], "RPBE": [-0.11, 0.0, 13.0, 13.1, 13.1], "log10_prefactor": 13.9}, {"step": "Ni* → Ni(s)"}, {"step": "1/2 Ni(s) + Si* → 1/2 NiSi2(s)", "times": "2"}]}]}, "competing_reactions": {"fastest_steps_of_each_reactant_and_ligand": {"NiCl2*": [{"step": "NiCl2* → NiCl* + Cl*", "values": "as above"}, {"step": "NiCl2* + Si* → NiCl* + SiCl*", "rev-vdW-DF2": [-0.54, 9.0, 9.6, 10.1], "r²SCAN+rVV10": [-0.54, 0.46, 7.7, 8.6, 9.2], "optB88-vdW": [-0.62, 0.25, 10.0, 10.4, 10.8], "RPBE": [-0.69, 0.33, 9.1, 9.8, 10.2], "bonds_at_the_saddle": "Ni–Cl 2.21 Å, Cl–Si 2.74 Å", "log10_prefactor": 12.6}, {"step": "NiCl2* + SiH3* → NiCl* + SiH3Cl*", "rev-vdW-DF2": [-0.02, 0.38, 8.1, 8.7, 9.2], "r²SCAN+rVV10": [-0.02, 8.5, 9.0, 9.4], "optB88-vdW": [-0.01, 0.42, 7.7, 8.4, 8.9], "RPBE": [-0.04, 0.48, 7.0, 7.9, 8.4], "bonds_at_the_saddle": "Ni–Cl 3.27 Å, Cl–Si 2.43 Å", "log10_prefactor": 12.1}, {"step": "NiCl2* → NiCl2(g)", "rev-vdW-DF2": [3.85, 3.85, -23.1, -16.1, -11.3], "r²SCAN+rVV10": [3.72, 3.72, -21.8, -15.0, -10.3], "optB88-vdW": [3.7, 3.7, -21.6, -14.9, -10.2], "RPBE": [2.68, 2.68, -10.8, -5.9, -2.5], "log10_prefactor": 17.7}], "SiH3Cl*": [{"step": "SiH3Cl* → SiH2Cl* + H*", "values": "as above"}, {"step": "SiH3Cl* → SiH3* + Cl*", "rev-vdW-DF2": [-0.5, 0.23, 10.2, 10.6, 10.9], "r²SCAN+rVV10": [-0.6, 0.19, 10.6, 10.9, 11.1], "optB88-vdW": [-0.55, 0.27, 9.7, 10.2, 10.5], "RPBE": [-0.48, 0.36, 8.8, 9.4, 9.9], "bonds_at_the_saddle": "Si–Cl 2.54 Å", "log10_prefactor": 12.6}, {"step": "SiH3Cl* → SiH3Cl(g)", "rev-vdW-DF2": [0.96, 0.96, 6.7, 8.4, 9.6], "r²SCAN+rVV10": [1.14, 1.14, 4.7, 6.8, 8.2], "optB88-vdW": [0.85, 0.85, 7.9, 9.4, 10.4], "RPBE": [0.22, 0.22, 13.0, 13.1, 13.1], "log10_prefactor": 16.8}]}, "the_precursor_alone": {"about": "One dose and purge of the precursor on the clean face at 400 °C, in rev-vdW-DF2's simulation.", "gases_given_off_less_taken_up_per_nm2": {"NiCl2(g)": -33, "Cl2(g)": 16, "SiCl4(g)": 7.5, "[NiCl2]2(g)": -0.13, "SiCl2(g)": 0.014}, "left_on_each_nm2": {"Ni*": 7.0, "Cl*": 0.9, "NiCl2*": 0.52}, "doubt": "For its gases to leave at 400 °C, the model's crowding has to weaken their binding: Cl2's by at least 2.2 eV. On a real face they may stay, or react in another way.", "one_of_its_routes": "NiCl2(g) → Ni(s) + Cl2(g)", "steps": [{"step": "NiCl2(g) → NiCl2*", "rev-vdW-DF2": [-3.85, 0.0, 3.4, 3.8, 3.8], "r²SCAN+rVV10": [-3.72, 0.0, 3.2, 3.8, 3.8], "optB88-vdW": [-3.7, 0.0, 3.5, 3.8, 3.8], "RPBE": [-2.68, 0.0, 3.9, 3.8, 3.8]}, {"step": "NiCl2* → NiCl* + Cl*", "values": "as above"}, {"step": "NiCl* → Ni* + Cl*", "values": "as above"}, {"step": "2 Cl* → Cl2(g)", "note": "No minimum was found for Cl2*, whose pieces stand for it.", "rev-vdW-DF2": [4.39, 4.39, -31.0, -23.0, -17.4], "r²SCAN+rVV10": [4.93, 4.93, -36.7, -27.7, -21.4], "optB88-vdW": [4.44, 4.44, -31.5, -23.4, -17.7], "RPBE": [3.76, 3.76, -24.2, -17.4, -12.6], "log10_prefactor": 15.7}, {"step": "Ni* → Ni(s)", "values": "as above"}]}, "by_thermodynamics": {"about": "Each reactant's most favourable overall reaction by itself or with the film, whatever its rate, among the calculated solids and this network's gases, by rev-vdW-DF2's free energy at 300 °C.", "NiCl2": {"reaction": "2 NiSi(s) + NiCl2(g) → 3/2 Ni2Si(s) + 1/2 SiCl4(g)", "electronic energy, and free energy at 200, 300 and 400 °C with each gas at 1 bar, in eV": {"rev-vdW-DF2": [-3.32, -2.82, -2.72, -2.62], "r²SCAN+rVV10": [-3.12, -2.62, -2.52, -2.42], "optB88-vdW": [-3.21, -2.71, -2.61, -2.51], "RPBE": [-2.79, -2.29, -2.2, -2.1]}, "agreement": "The functionals agree on the sign at 300 °C, where they differ by up to 0.52 eV, or 21% of its mean size."}, "SiH3Cl": {"reaction": "3/4 NiSi(s) + SiH3Cl(g) → 3/4 NiSi2(s) + 1/4 SiCl4(g) + 3/2 H2(g)", "electronic energy, and free energy at 200, 300 and 400 °C with each gas at 1 bar, in eV": {"rev-vdW-DF2": [-0.2, -0.54, -0.6, -0.66], "r²SCAN+rVV10": [-0.25, -0.59, -0.65, -0.71], "optB88-vdW": [-0.09, -0.43, -0.49, -0.55], "RPBE": [-0.02, -0.36, -0.42, -0.48]}, "agreement": "The functionals agree on the sign at 300 °C, where they differ by up to 0.23 eV, or 43% of its mean size."}}, "decomposition_in_the_gas": {"method": "Single points in Gaussian bases in our DFT code, on PBE0-D3(BJ) structures, for the single steps that a search with the learned potential OrbMol-v2 found likeliest. Saddles have transition-state theory's rates, and bonds that break without one a ceiling, from rejoining at every collision. The rates are for 10 Pa of the vapour in 100 Pa of N2, and are forward ones alone, so less is lost where the products rejoin. Surfaces, chains and routes of several steps aren't counted, and can be far faster. Against 5 measured rates of silanes' and aluminium alkyls' eliminations at high pressure, the rates were off by a mean factor of 18.1 in ωB97M-V, 19.8 in PBE0-D3(BJ) and 86.0 in r²SCAN-D4. As free-energy barriers, in ωB97M-V, 8 differences between them of over 0.2 eV (0.68 on average) were 29% off, and 100% had the right sign. So ωB97M-V missed our pass mark (tenfold, with differences under 50% off and 85% right in sign). No transition metal's rate was checked, nor the slowing at low pressure. These rates aren't in the simulation.", "NiCl2": {"fastest_at_400_°C": "NiCl2 → NiCl + Cl", "doubts": ["These are the rates of the route through single NiCl2 alone, and neither the vapour's rate nor a ceiling on it: at 300 °C it's mostly oligomers, which may decompose far faster by themselves."], "log10 of the calculated channels' forward rate per second at 200, 300 and 400 °C": {"ωB97M-V": [-29.8, -21.9, -16.8], "PBE0-D3(BJ)": [-31.4, -23.2, -17.9], "r²SCAN-D4": [-35.1, -26.2, -20.6], "ωB97M(2)": [-28.6, -20.9, -16.0], "CCSD(T)": [-32.5, -24.1, -18.7]}, "notes_on_the_results": {"doubts": ["The splitting of Ni2Cl4 isn't counted as decomposition. In ωB97M-V, under 0.1% of the formula units in 10 Pa are single NiCl2 at 100 °C, and 96.7% at 400 °C. The total lacks their reactions with each other, and the oligomers' own channels."]}}, "SiH3Cl": {"fastest_at_400_°C": "SiH3Cl → SiHCl + H2", "log10 of the calculated channels' forward rate per second at 200, 300 and 400 °C": {"ωB97M-V": [-16.1, -11.2, -7.7], "PBE0-D3(BJ)": [-14.9, -10.2, -6.9], "r²SCAN-D4": [-14.4, -9.8, -6.6], "ωB97M(2)": [-17.2, -12.1, -8.5], "CCSD(T)": [-16.5, -11.5, -8.0]}}}}, "simulated_growth": {"about": "Simulated every 25 °C. Growth is the metal's atoms a nm² in the last cycle, and counts from 0.15. It's unlimited, as in chemical vapour deposition, if it's over 30 or if a dose of the precursor by itself still deposits over a quarter as much after 200 to 1,900 s of it, on the shared steps, which lack any traps or routes that this cycle's add. That deposit may then still be changing, by tenfold or more. What one reactant deposits otherwise is named at about that share, and etching is a net loss of the metal. Such rates assume an endless supply of gas. Self-limited growth needn't be saturated, since the cycle may clear the residues that stop a reactant by itself. A window is where growth is self-limited, the metal's share of the deposit is within 9 at.% of the film's, the precursor doesn't go on depositing with its residues, and no foreign solid is named. One is named only if it's favoured at the end of every dose (in unlimited growth, of the precursor's), among the elements and the incomplete set of compounds, nearly all binary, that were calculated. The face also has to hold over one atom a nm² of each of its foreign elements, even if only in whole ligands, so a solid may be favoured within a window too. Of several, the one that gains most for each of its atoms is named, though another may be more stable. All four functionals put every checked deposition from a halide, a carbonyl or RuO4 too far uphill, by about half of its enthalpy's mean size, so a lack of growth, or etching, may be false even where they agree.", "doubt": "At 175 and 275 °C in RPBE the deposit's ratio of Si to Ni is over an eighth off 1, so some or all of it is another silicide or the metal, though it counts as NiSi. For this halide the functionals may err downhill. rev-vdW-DF2's enthalpy of NiCl2(g) → Ni(s) + Cl2(g) at 25 °C is 0.29 eV, 63% under CCSD(T)'s 0.78 (which uses the metal's measured sublimation), and optB88-vdW's is near it. So their growth, above all by the precursor alone, may be false or begin too cold. Any metal from the precursor by itself grows at this compound face's rates, though it would soon cover the face, so such growth may be false. In rev-vdW-DF2 NiCl2's dose is over 10,000 times its vapour pressure at 50 to 275 °C, so it would probably just condense there. The model doesn't let it, so any growth there may be false. In rev-vdW-DF2 at 50 to 400 °C a dose converts or removes nearly all of the main solid in the one layer within reach, so with a deeper reach it might go on. Near or below the simulated amounts of Ni*, DFT's layers rebuild the face or react, so their saturation is unsure, and a real face may go on reacting.", "rev-vdW-DF2": {"°C": [100, 150, 200, 250, 300, 350, 400], "Ni in a cycle": [30, 28, 31, 40, 52, 57], "Si in a cycle": [60, 56, 62, 80, 100, 120], "Ni from the precursor alone": [0.006, 0.089, 0.76, 3.0, 6.7, 11, 16]}, "r²SCAN+rVV10": {"outcomes": {"50 to 275 °C": "self-limited growth, off the film's composition; a dose converts or removes nearly all of the main solid within reach, so the amounts may depend on that assumed depth", "300 °C": "unlimited growth, off the film's composition, with solid NiCl2 favoured; a dose converts or removes nearly all of the main solid within reach, so the amounts may depend on that assumed depth", "325 to 650 °C": "unlimited growth, off the film's composition; a dose converts or removes nearly all of the main solid within reach, so the amounts may depend on that assumed depth"}, "°C": [100, 150, 200, 250, 300, 350, 400], "Ni in a cycle": [23, 30, 29, 32, 41, 41], "Si in a cycle": [45, 59, 57, 65, 82, 82], "Ni from the precursor alone": [0, 0, 0.024, 0, 0, 0, 0]}, "optB88-vdW": {"outcomes": {"50 to 225 °C": "self-limited growth, off the film's composition; a dose converts or removes nearly all of the main solid within reach, so the amounts may depend on that assumed depth", "250 to 300 °C": "unlimited growth, off the film's composition, with solid NiCl2 favoured; a dose converts or removes nearly all of the main solid within reach, so the amounts may depend on that assumed depth", "325 to 650 °C": "unlimited growth, off the film's composition; a dose converts or removes nearly all of the main solid within reach, so the amounts may depend on that assumed depth"}, "°C": [100, 150, 200, 250, 300, 350, 400], "Ni in a cycle": [24, 27, 26, 32, 41], "Si in a cycle": [48, 54, 52, 64, 83, 84, 87], "Ni from the precursor alone": [0, 0.016, 0.068, 0.3, 0.74, 2.3]}, "RPBE": {"outcomes": {"50 to 75 °C": "self-limited growth, off the film's composition", "100 to 150 °C": "self-limited growth, off the film's composition; a dose converts or removes nearly all of the main solid within reach, so the amounts may depend on that assumed depth", "175 to 275 °C": "self-limited growth; a dose converts or removes nearly all of the main solid within reach, so the amounts may depend on that assumed depth", "300 to 650 °C": "self-limited growth, off the film's composition; a dose converts or removes nearly all of the main solid within reach, so the amounts may depend on that assumed depth"}, "°C": [100, 150, 200, 250, 300, 350, 400], "Ni in a cycle": [9.5, 9.2, 10, 13, 15, 23], "Si in a cycle": [5.5, 9.3, 14, 27, 44, 46], "Ni from the precursor alone": [-0.0098, -0.24, 0, 0, 0, 0, 0]}, "rev-vdW-DF2, if every adsorbate crowds every other": {"50 to 150 °C": "no growth of NiSi, with solid NiCl2 favoured", "175 °C": "unlimited growth, off the film's composition, with solid NiCl2 favoured", "200 to 275 °C": "self-limited growth, off the film's composition; a dose converts or removes nearly all of the main solid within reach, so the amounts may depend on that assumed depth", "300 °C": "unlimited growth, off the film's composition, with solid NiCl2 favoured; a dose converts or removes nearly all of the main solid within reach, so the amounts may depend on that assumed depth", "325 to 650 °C": "unlimited growth, off the film's composition; a dose converts or removes nearly all of the main solid within reach, so the amounts may depend on that assumed depth"}}, "one_simulated_cycle": {"about": "Cycle 100 of rev-vdW-DF2's simulation at 150 °C, on each nm². Only the largest amounts are given.", "doses": [{"dose": "NiCl2", "gases_given_off_less_taken_up": {"[NiCl2]2(g)": -14, "SiCl4(g)": 10, "SiCl2(g)": 6.4, "NiCl2(g)": -1.2, "SiHCl3(g)": 0.33, "Cl2(g)": 0.29}, "left_after_its_purge": {"Ni*": 7.0, "NiCl2*": 3.4, "Cl*": 1.9, "SiCl3*": 0.64}, "change_in_solids": {"Ni3Si(s)": 7.6, "NiSi2(s)": -5.0, "Ni(s)": 0.11, "Ni31Si12(s)": 0.053}}, {"dose": "SiH3Cl", "gases_given_off_less_taken_up": {"H2(g)": 170, "SiH3Cl(g)": -160, "SiH2Cl2(g)": 69, "SiCl2(g)": 12, "SiHCl3(g)": 0.52, "SiH4(g)": 0.11, "HCl(g)": 0.045}, "left_after_its_purge": {"Si*": 16, "Cl*": 5.2, "H*": 0.33}, "change_in_solids": {"NiSi2(s)": 35, "Ni3Si(s)": -7.6, "Ni(s)": -0.11, "Ni31Si12(s)": -0.053}}]}, "simulated_window_up_to_400_°C": {"rev-vdW-DF2": "none", "r²SCAN+rVV10": "none", "optB88-vdW": "none", "RPBE": "175 to 275 °C", "agreement": "The functionals disagree on whether there is one.", "rev-vdW-DF2, if every adsorbate crowds every other": "none", "rev-vdW-DF2, if a metal atom can join or leave the film with one halogen, as at a kink": "none", "self-limited growth, without the window's other conditions": {"rev-vdW-DF2": "50 to 225 °C", "r²SCAN+rVV10": "50 to 275 °C", "optB88-vdW": "50 to 225 °C", "RPBE": "50 to 400 °C"}}}